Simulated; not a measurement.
{"formula": "K2CaUSe4", "space_group": "P2/m", "property": "magnetic ground state among collinear orders", "method": {"name": "r²SCAN+rVV10", "program": "dft", "known_error": "On compounds of Ce, Yb and the actinides in our tests, it told rightly whether a magnet has a net moment or is an antiferromagnet in 29 of 41, and gave moments to 30 of 43 that have no magnetic order. Its competing phases and elements may have used any of our builds. Put on one zero, their energies agreed within 0.13 meV per atom in nine of ten, but about one magnetic run in fifty ended in another state."}, "notes": ["The moments are spins alone, and a site's is that within a sphere whose radius is about 0.4 of its atom's shortest bond.", "A label such as Se1 counts that element's sites, in the structure's order.", "A partly filled 5f shell has several states in r²SCAN, and a calculation can end in one that is up to 0.1 eV per atom above the lowest, with another gap and another ranking of the magnetic orders.", "The moments on uranium are the spins alone, without the orbital moment, which opposes the spin and is usually as large or larger. The real moments on uranium, and their order, may be quite different, or they may vanish.", "r²SCAN puts the filled 5f levels of uranium too high and the empty ones too low, so the real gap may be much wider than r²SCAN's."], "caution": "Some of these results are doubtful; see the notes after them.", "structure": {"cell": {"a": 7.312, "b": 4.288, "c": 7.896, "beta": 107.97}, "sites": [["K", "1a", 0, 0, 0], ["K", "1e", 0.5, 0.5, 0], ["Ca", "1f", 0, 0.5, 0.5], ["U", "1g", 0.5, 0, 0.5], ["Se", "2m", 0.2508, 0, 0.7076], ["Se", "2n", 0.2722, 0.5, 0.2911]], "relaxed_in": "r²SCAN+rVV10", "starting_structure": "a calculated one from the Alexandria database"}, "values": {"magnetic_order": "ferromagnetic", "kind_of_order_is_decided_in_this_method": false, "net_moment_μB_per_formula_unit": 2.0, "magnetisation_T": 0.099, "site_moments_μB": {"U": 2.0, "Se1": -0.05, "Se2": -0.04}, "list_of_orders": [{"order": "spins opposed in all of the U–U pairs at 4.29 Å, none at 7.31 Å and none at 7.90 Å", "energy_meV_per_magnetic_atom": -17.9}, {"order": "spins opposed in all of the U–U pairs at 4.29 Å, none at 7.31 Å and half at 7.90 Å", "energy_meV_per_magnetic_atom": -17.5}, {"order": "spins opposed in all of the U–U pairs at 4.29 Å, none at 7.31 Å and all at 7.90 Å", "energy_meV_per_magnetic_atom": -17.5}, {"order": "spins opposed in all of the U–U pairs at 4.29 Å, half at 7.31 Å and half at 7.90 Å", "energy_meV_per_magnetic_atom": -17.0}, {"order": "parallel spins", "energy_meV_per_magnetic_atom": 0}]}, "ground_state": {"method": "r²SCAN+rVV10", "program": "dft", "energy_above_hull_meV_per_atom": 0}, "notes_on_the_results": {"notes": ["By their coarse meshes of k-points, the list's energies can be several meV off.", "The magnetic order is undecided, since the states that were compared may fill their orbitals differently. The values are for the one that ends lowest.", "This is the lowest state found from 12 collinear starts. The list's distances and energies, per U, are from rougher runs with fewer k-points, on the structure relaxed from parallel spins. With the two compared states relaxed and with the full k-points, the best other state lies 11.6 meV per U higher. The gap depends on the magnetic order: on the k-points of the final runs in r²SCAN+rVV10, an order with opposed spins at +11.6 meV per U has a gap about 0.3 eV wider than the given order's. The list leaves out further states, from −16.9 up.", "The rougher runs and the final ones disagree by far more than their k-points explain, so they probably reached different fillings of the orbitals. So the differences from parallel spins in the list aren't couplings of the spins, and the order is in doubt.", "Its bands and formation energy have no values with spin–orbit coupling, since the further runs for that didn't find the crystal's gap again, even without the coupling.", "The sizes of their spin moments in μB with the coupling, and in brackets without it, are: U 1.89 (2.02), net 1.90 (2.00) per formula unit."]}}